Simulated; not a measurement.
{"formula": "CaIn6Bi", "space_group": "Cmmm", "property": "electric field gradients and quadrupole couplings", "method": {"name": "r²SCAN", "program": "dft", "known_error": "In our tests on 74 crystals, 83 quadrupole couplings of various elements lay typically 10% from the measured ones, and within 25% four times in five, though small ones can be far off."}, "notes": ["The gradients are for atoms at rest. Vzz is the tensor's principal value of largest size. A coupling is the size of eQVzz/h, for the isotope's tabulated quadrupole moment Q (Stone, IAEA, INDC(NDS)-0833, 2021, and for Bi arXiv:2503.19488). A site's number counts its element's sites in the structure's order. The gradients are calculated with harder PAW data than usual, which can change the gradients at elements other than Bi by about a tenth.", "Spin–orbit coupling is left out, which can move the gradients at and beside In and Bi. In our tests it moved some heavy elements' by next to nothing, and Bi's in Bi₂Se₃ by over half."], "caution": "Some of these results are doubtful; see the notes after them.", "structure": {"cell": {"a": 6.962, "b": 11.237, "c": 5.634}, "sites": [["Ca", "2a", 0, 0, 0], ["In", "4e", 0.25, 0.25, 0], ["In", "4h", 0.2844, 0, 0.5], ["In", "4j", 0, 0.2189, 0.5], ["Bi", "2b", 0.5, 0, 0]], "relaxed_in": "r²SCAN", "starting_structure": "a calculated one from the Alexandria database"}, "values": {"sites": {"Ca": {"Vzz_1e21_V_per_m2": 0.93, "asymmetry": 0.91, "isotope": "43Ca", "quadrupole_coupling_size_MHz": 0.916, "highest_NQR_line_MHz": 0.179}, "In1": {"Vzz_1e21_V_per_m2": -6.81, "asymmetry": 0.38, "isotope": "115In", "quadrupole_coupling_size_MHz": 127, "highest_NQR_line_MHz": 20.9}, "In2": {"Vzz_1e21_V_per_m2": -7.72, "asymmetry": 0.53, "isotope": "115In", "quadrupole_coupling_size_MHz": 144, "highest_NQR_line_MHz": 23.4}, "In3": {"Vzz_1e21_V_per_m2": -3.62, "asymmetry": 0.43, "isotope": "115In", "quadrupole_coupling_size_MHz": 67.5, "highest_NQR_line_MHz": 11.1}, "Bi": {"Vzz_1e21_V_per_m2": 26.0, "asymmetry": 0.63, "Vzz_axis": "along c", "isotope": "209Bi", "quadrupole_coupling_size_MHz": 265, "highest_NQR_line_MHz": 42.7}}}, "ground_state": {"method": "r²SCAN", "program": "dft", "energy_above_hull_meV_per_atom": 96, "magnetic_order": "none"}, "notes_on_the_results": {"notes": ["By Löwdin's projections, Bi's p orbital along the axis of Vzz holds 0.95 electrons, and the two across it 1.10 each on average. These counts move charge from anions to cations, so they compare only between sites with like neighbours, and to about 0.03 electron. In our tests an imbalance of under 0.2 electron followed the gradient poorly.", "At Ca, In1, In2 and In3, a coarser mesh of k-points may change the gradient by up to a quarter, or by 0.04 × 10²¹ V/m² where it is small.", "Where the asymmetry is near 1, Vzz's sign and axis say little."]}, "run_times": {"this_property": ["r²SCAN single point with electric field gradients, 2 runs (8 atoms, 800 eV cutoff): 35 s (1,944 k-points) and 51 s (840 k-points) on 16 vCPUs.", "r²SCAN single point (8 atoms, 420 k-points): 56 s on 4 vCPUs (Intel Xeon).", "Together these used 27 vCPU-minutes."]}}